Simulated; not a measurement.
{"formula": "Cr2O3", "space_group": "R-3c", "property": "relaxed structure and formation energy", "method": {"name": "r²SCAN+U (U = 1 eV on Cr)", "program": "dft", "known_error": "On oxides and halides with a U in our tests, it missed measured formation enthalpies by 0.03 eV per atom and volumes by 1% on average. Its competing phases and elements may have used any of our builds. Put on one zero, their energies agreed within 0.13 meV per atom in nine of ten, but about one magnetic run in fifty ended in another state."}, "notes": ["A learned potential took the relaxation's first steps, and DFT finished it. No distortion of lower symmetry was looked for, except any that an order of spins or orbitals brings, so the crystal may be unstable against one.", "The hull is built from a list of measured and predicted phases of these elements, in the same method. Most of those were relaxed by a learned potential and then loosely by DFT, which in a few left the potential's cell as it was.", "The energies of the metals with a U, and of O₂, F₂ and Cl₂, each have a shift that is fitted to measured formation enthalpies.", "The formation energy is relative to Cr's fitted energy and O₂'s fitted energy.", "In our tests on oxides, the gap in r²SCAN with a U missed measured ones by 0.5 eV on average, and was about as often too wide as too narrow.", "r²SCAN+U can choose the wrong magnetic order, or give one to a crystal that really has none."], "values": {"formation_energy_eV_per_atom": -2.375, "energy_above_hull_meV_per_atom": 0, "band_gap_eV": 3.03, "gap_is_direct": false, "least_direct_gap_eV": 3.1, "density_g_per_cm3": 5.2, "volume_Å3_per_atom": 9.71, "magnetic_order": "antiferromagnetic", "kind_of_order_is_decided_in_this_method": true, "net_moment_μB_per_formula_unit": 0.0, "dimensions_of_bonding": 3, "is_polar": false, "nearest_neighbours_Å": {"Cr–O": 1.97}, "neighbours": {"Cr": "6 O (3 at 1.97 and 3 at 2.02 Å) [CrO₆ octahedron, angles 81 to 99°]", "O": "4 Cr (2 at 1.97 and 2 at 2.02 Å)"}, "shortest_distances_of_other_pairs_Å": {"Cr–Cr": 2.66}, "lowest_mixture_of_other_formulas": [{"formula": "Cr3O5", "space_group": "C2/c", "share_of_atoms": 0.533, "formation_energy_eV_per_atom": -2.252, "structure_is_by_analogy": true}, {"formula": "Cr3O4", "space_group": "I4_1/amd", "share_of_atoms": 0.467, "formation_energy_eV_per_atom": -2.181, "structure_is_by_analogy": true}], "energy_above_that_mixture_meV_per_atom": -156}, "measured": ["Measured at an unlisted temperature: a = 4.957 Å and c = 13.592 Å (Sawada, Materials Research Bulletin, 1994; COD 9015000). The relaxed volume is 0.7% larger. In the measured cell, the relaxed fractional coordinates put every atom within 0.01 Å of its measured place.", "The measured enthalpy of formation is −2.352 eV per atom, at room temperature, taken here to be of the form with space group R-3c (quoted by Friedrich et al., arXiv:1811.08952, 2018).", "The measured band gap is 3.4 eV, at an unstated temperature, taken here to be of the form with space group R-3c (quoted by Jana and Śmiga, arXiv:2611.38481, 2026).", "The measured magnetic order is antiferromagnetic, with k = (0, 0, 0) (quoted by Pavizhakumari and Olsen, arXiv:2503.01283, 2025).", "The measured ordered moment of its Cr atoms is 2.48 μB, by spherical neutron polarimetry (Brown et al., Journal of Physics: Condensed Matter, 2002).", "The measured Néel temperature is 308 K, from a platinum overlayer's transverse resistance, on a single crystal (Makushko et al., Nature Communications, 2022).", "The measured direction of the moments is along c (quoted by Liu et al., arXiv:2007.12774, 2020).", "The measured bulk modulus is 234 GPa (quoted by Toher et al., arXiv:1611.05714, 2016).", "The measured isotropic shear modulus is 129 GPa (quoted by Toher et al., arXiv:1611.05714, 2016). In a magnet, the spins and their domains can soften a measured modulus.", "The measured isotropic Young's modulus is 314 GPa, at room temperature (quoted by Wang et al., Surface Science, 2012). In a magnet, the spins and their domains can soften a measured modulus.", "The measured isotropic Poisson's ratio is 0.266 (quoted by Toher et al., arXiv:1611.05714, 2016).", "The measured hardness is 24.1 GPa, a Vickers hardness, by indentation, on a dense, textured ceramic (from a paper on the web site osti.gov).", "The measured melting point is 2708 K (quoted by Gevorkyan et al., Materials, 2022).", "The measured heat capacity is 23.74 J/(K·mol of atoms), at 298 K, from a thermochemical table (quoted by the CRC Handbook of Chemistry and Physics, 2000).", "The measured standard entropy is 16.56 J/(K·mol of atoms), at 298 K, by low-temperature calorimetry (Klemme et al., American Mineralogist, 2000).", "The measured thermal conductivity of the lattice is 16 W/(m K), at 300 K (quoted by Toher et al., arXiv:1407.7789, 2014).", "The measured static permittivity is 12.83, a mean over directions (quoted by Petousis et al., Scientific Data, 2017).", "The measured electronic permittivity is 5.97, along c, by spectroscopy (quoted by Wang et al., Surface Science, 2012).", "The measured electronic permittivity is 5.73, in the basal plane, by spectroscopy (quoted by Wang et al., Surface Science, 2012).", "The measured elastic constants are C₁₁ = 374 GPa, C₁₂ = 148 GPa, C₁₃ = 175 GPa, C₃₃ = 362 GPa and C₄₄ = 159 GPa, at room temperature, by ultrasound (quoted by Wang et al., Surface Science, 2012). In a magnet, the spins and their domains can soften a measured modulus.", "A measured enthalpy of formation is usually for about 298 K, and from the elements in their standard states. It includes zero-point motion and the heat that the compound and its elements take up from 0 K, which a calculated formation energy leaves out.", "A measured gap includes the effects of vibrations and of spin–orbit coupling, which usually narrow it, and an optical one is lower again by the exciton's binding. Where the gap is indirect, a value that isn't said to be direct or indirect may be the lowest direct gap.", "A real order can be non-collinear, or repeat over a longer distance than any of the few arrangements that are calculated.", "An ordered moment that is measured by neutrons includes the orbital part, and in an antiferromagnet is lowered by zero-point fluctuations of the spins, while a calculated one is the spin within a sphere.", "Measured: band gap 3.5 eV (eskolaite).", "Measured: density 5.21 g/cm³ (specific gravity).", "Measured: density 5.2 g/cm³ (hexagonal, listed as specific gravity).", "Measured: density 5.2 g/cm³ (theoretical full density).", "Measured: formation enthalpy -1139.7 kJ/mol (298 K).", "Measured: formation enthalpy -1141 kJ/mol (trigonal).", "Measured: formation enthalpy -1140 kJ/mol.", "Measured on Cr2O3 (corundum, R-3c): smallest direct gap 3.2 eV (film, 300 K, UV-Vis-IR absorption).", "Measured: volume 9.64 Å³/atom (diffraction).", "Measured: volume 9.65 Å³/atom (diffraction)."], "structure": {"cell": {"a": 4.967, "c": 13.635}, "sites": [["Cr", "12c", 0, 0, 0.1525], ["O", "18e", 0.3057, 0, 0.25]], "relaxed_in": "r²SCAN+U (U = 1 eV on Cr)", "before_relaxation": {"source": "a measured one from the Crystallography Open Database", "space_group": "R-3c", "cell": {"a": 4.957, "c": 13.592}, "sites": [["Cr", "12c", 0, 0, 0.1525], ["O", "18e", 0.3057, 0, 0.25]]}}, "notes_on_the_results": {"notes": ["Through its 6 O, Cr shares a face with 1 Cr, edges with 3 Cr, and corners with 9 Cr (Cr–O–Cr 121 to 133°).", "Another structure of this formula, one from the Materials Project in space group Pbcn, lies 50 meV per atom above the crystal.", "The relaxed crystal is itself among the listed phases, one from the Materials Project, and the Materials Project or the COD lists a sample in its space group.", "Occupations of the d shells' natural orbitals, out of 1 for each spin, with U = 1 eV on Cr: Cr, majority 0.98 × 2, 0.97, 0.31 × 2 and minority 0.24 × 2, 0.10, 0.09 × 2.", "The band gap is indirect, from a point near k = (0.2, 0.2, 0) to a point near k = (0, 0.37, 0.67). The least direct gap lies at the zone-boundary point k = (0, 0.5, 1). Here k is in the reciprocal axes of the conventional cell."]}, "run_times": {"relaxation_and_ground_state": ["r²SCAN+U single point, 16 runs: from 4 s (10 atoms, 108 k-points, spin-polarised) to 15 s (10 atoms, 432 k-points, spin-polarised) on 4 vCPUs, summing to 1.9 min.", "r²SCAN+U relaxation, 2 runs (10 atoms, spin-polarised, 6 steps): 5 s (108 k-points) and 11 s (98 k-points) on 4 vCPUs (AMD EPYC 9R45).", "r²SCAN+U relaxation (20 atoms, 60 k-points, spin-polarised, 6 steps): 4 s on one H100 GPU.", "r²SCAN+U single point with band energies, 2 runs (10 atoms, 432 k-points, spin-polarised): 13 s (bands at 40 k-points) and 31 s (bands at 92 k-points) on 4 vCPUs.", "Together these used 11 vCPU-minutes and 4 s of an H100."]}}